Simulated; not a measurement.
{"formula": "Tl3Bi(PO4)2", "space_group": "P-3m1", "property": "refractive index and optical absorption", "method": {"name": "r²SCAN by independent particles, moved to HSE06's gap, without excitons, local fields, phonons or spin–orbit coupling", "program": "dft", "known_error": "In our tests on 54 crystals with direct gaps over 1.2 eV, it missed the refractive index measured below the gap by 3% on average, while Abbe numbers were about a quarter too high, and absorption near the edge was often only half the measured."}, "notes": ["If p, d or f levels of Tl and Bi form a band edge, spin–orbit coupling mixes them, which can brighten a weak or forbidden transition, though not one that parity forbids.", "The onsets share the error of HSE06's gap. In our tests on 56 compounds of Tl, Pb or Bi, HSE06 without spin–orbit coupling missed the measured gap by 0.5 eV on average, and was usually too wide.", "Coordinates of k are in the reciprocal axes of the conventional cell.", "The remaining notes are on the crystal's structure and ground state.", "With spin–orbit coupling a gap in r²SCAN is usually too narrow, so it needn't be nearer the real one than the gap without."], "caution": "Some of these results are doubtful; see the notes after them.", "values": {"refractive_index_at_long_wavelengths": 2.01, "electronic_permittivity": 4.02, "refractive_index_at_589_nm": 2.06, "refractive_index_at_589_nm_by_polarisation": {"across c": 2.07, "along c": 2.05}, "birefringence_at_long_wavelengths": 0.014, "birefringence_at_589_nm": 0.018, "abbe_number": 25, "onset_of_direct_absorption_at_1_per_μm_eV": 4.68, "onset_above_band_gap_eV": 0.04, "onset_of_direct_absorption_at_10_per_μm_eV": 4.79, "direct_absorption_at_589_nm_per_μm": 0, "efficiency_of_an_ideal_solar_cell_0.5_μm_thick_by_direct_absorption_percent": 0.0}, "structure": {"cell": {"a": 5.749, "c": 8.153}, "sites": [["Tl", "1a", 0, 0, 0], ["Tl", "2d", "1/3", "2/3", 0.235], ["Bi", "1b", 0, 0, 0.5], ["P", "2d", "1/3", "2/3", 0.7385], ["O", "2d", "1/3", "2/3", 0.925], ["O", "6i", 0.1862, 0.8138, 0.6752]], "relaxed_in": "r²SCAN", "starting_structure": "a calculated one from the Alexandria database"}, "ground_state": {"method": "r²SCAN", "program": "dft", "energy_above_hull_meV_per_atom": 63, "magnetic_order": "none"}, "notes_on_the_results": {"notes": ["Every transition is moved up by 0.65 eV, which makes the least direct gap 4.68 eV, as in HSE06. The band gap in HSE06 is 4.64 eV, and without phonons nothing is absorbed between the two.", "The transition across r²SCAN's least direct gap, at a point near k = (0.49, 0, 0.4), is weak: its Kane energy 2|p|²/m is 0.40 eV, as a mean over polarisations (0.33 across c and 0.53 along c). The first transition at that point whose mean Kane energy is 1 eV or more lies 0.20 eV higher.", "Up to 12 eV, the mean ε₂, smoothed by 0.1 eV, has a peak of 6.9 at 7.1 eV.", "Spin–orbit coupling, which is left out, narrows the least direct gap by 0.36 eV, and may move the onsets by as much.", "The remaining notes are on the crystal's structure and ground state.", "Without spin–orbit coupling, a wide gap in r²SCAN of an oxide of Bi is typically within about 10% of the measured edge of absorption."]}, "run_times": {"this_property": ["HSE06 single point with band energies (14 atoms, 36 k-points, bands at 6 k-points): 22 s on 16 vCPUs (Intel Xeon).", "r²SCAN single point with independent-particle optics (14 atoms, 100 k-points, 104 bands, k·p interpolation between the k-points): 47 s on 4 vCPUs (Intel Xeon).", "r²SCAN single point with independent-particle optics (14 atoms, 100 k-points, 1 k-point for the optics, 27 empty bands): 15 s on 4 vCPUs (Intel Xeon).", "Together these used 10 vCPU-minutes."]}}